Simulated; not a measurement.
{"material": "amorphous Al₅₈Si₄₂ oxynitride with 18% N", "nominal_atomic_percent": {"Al": 22.58, "N": 10.99, "O": 50.08, "Si": 16.35}, "how_its_cells_were_made": "The learned potential PET-MAD-S 1.6 cooled 6 melts of about 101 atoms (starting temperature 3500 to 4200 K) at 78 to 92 K/ps, with its pressure corrected to DFT's, to 45% of their starting temperature, and then to 300 K in a few ps. VASP, in r²SCAN+rVV10 without spin, then relaxed each glass's atoms and volume at 0 K. Springs kept the hot anions from pairing. So fast a quench leaves more disorder than a real glass has, and the composition may really crystallise or unmix.", "cell": "Number 2 of 6. One cell's values scatter about the glass's.", "atoms_in_the_cell": {"Al": 23, "N": 11, "O": 52, "Si": 17}, "structure": {"method": "A learned potential's quench, last relaxed in r²SCAN+rVV10 by our DFT code.", "cubic_cell_side_angstrom": 10.784, "positions_angstrom": {"Al": [[4.33, 10.5, 0.2], [6.07, 8.55, 10.06], [1.63, 10.3, 4.11], [7.4, 8.81, 7.72], [7.93, 1.12, 3.89], [10.19, 1.05, 5.31], [2.73, 2.07, 5.01], [0.69, 6.38, 9.85], [8.46, 3.63, 4.68], [6.92, 0.78, 9.19], [9.1, 3.91, 10.21], [2.79, 7.96, 0.41], [8.85, 8.82, 5.18], [2.94, 5.08, 4.3], [7.01, 10.47, 1.0], [5.34, 3.12, 4.19], [1.85, 0.29, 7.3], [7.92, 7.57, 1.99], [1.09, 0.44, 1.27], [3.41, 2.08, 1.35], [10.23, 7.5, 7.24], [4.71, 0.38, 3.2], [2.3, 6.42, 7.19]], "N": [[1.83, 6.0, 5.43], [2.87, 9.75, 8.1], [2.52, 4.58, 2.56], [0.44, 10.35, 2.76], [1.05, 7.47, 8.19], [0.4, 10.36, 8.29], [9.42, 1.13, 6.94], [2.19, 6.26, 0.12], [9.12, 8.95, 7.05], [8.45, 0.37, 2.14], [9.13, 10.52, 4.6]], "O": [[1.95, 2.63, 9.23], [7.09, 2.68, 3.93], [4.55, 5.88, 1.39], [4.66, 9.79, 6.18], [1.3, 2.71, 4.19], [4.37, 3.24, 8.31], [2.06, 4.96, 8.13], [3.5, 3.76, 0.25], [1.09, 0.37, 5.6], [1.61, 2.24, 1.65], [5.64, 4.72, 3.59], [5.39, 10.66, 1.69], [2.92, 8.33, 2.1], [7.43, 7.67, 9.16], [8.86, 8.58, 3.16], [0.33, 6.66, 3.18], [8.66, 2.74, 8.95], [3.77, 7.36, 7.14], [6.45, 7.13, 2.8], [8.95, 6.21, 1.75], [4.13, 1.57, 10.44], [6.24, 0.14, 4.25], [5.72, 1.12, 8.03], [10.68, 4.22, 2.39], [10.44, 7.73, 5.42], [3.11, 1.55, 6.76], [8.39, 3.6, 6.41], [0.05, 4.55, 9.74], [9.08, 2.99, 0.88], [9.17, 6.26, 7.8], [5.39, 2.28, 5.78], [7.67, 1.07, 10.76], [7.01, 8.7, 5.64], [4.03, 6.61, 3.85], [4.72, 9.1, 3.82], [9.04, 5.18, 4.17], [9.91, 7.15, 10.13], [9.44, 2.21, 4.25], [8.05, 10.38, 8.6], [1.58, 8.99, 10.44], [4.34, 8.65, 10.64], [8.04, 5.25, 10.03], [2.07, 8.5, 4.45], [7.24, 8.7, 0.77], [0.06, 3.25, 7.46], [3.14, 0.48, 4.1], [10.44, 0.75, 0.32], [5.65, 8.8, 8.22], [3.63, 3.61, 4.9], [5.97, 10.37, 10.16], [4.54, 2.13, 2.77], [2.88, 0.23, 1.18]], "Si": [[9.24, 2.73, 7.44], [8.65, 6.54, 9.32], [1.43, 9.09, 8.82], [9.06, 1.4, 0.82], [9.89, 5.56, 2.86], [5.76, 9.57, 5.04], [3.07, 5.2, 1.07], [4.18, 8.88, 7.47], [4.73, 2.05, 7.19], [1.25, 3.44, 2.73], [3.45, 8.11, 3.54], [3.52, 2.86, 9.62], [5.33, 6.03, 2.81], [9.55, 10.46, 7.78], [0.91, 7.09, 4.61], [9.57, 10.1, 3.0], [1.02, 3.84, 8.59]]}}, "density": {"method": "The volume that VASP's r²SCAN+rVV10 gave after the learned potential's quench.", "known_error": "It was 4% from the measured density (root mean square) in 45 oxide glasses and dense films.", "g_per_cm3": 2.76}, "thermal_conductivity": {"method": "Calculated by the harmonic theory of Allen and Feldman, in r²SCAN+rVV10 without spin, by our plane-wave PAW DFT code. That relaxed the cell's atoms again at its volume, to 0.003 eV/Å, and found its force constants by perturbation theory, at 500 eV and Γ. They were interpolated to 4×4×4 wavevectors, with the long-ranged forces of the Born charges. A mode's diffusivity sums its couplings to the others by the heat flux, and we gave that sum's delta function a Gaussian's standard deviation of 1.5 meV, which is four spacings of the lower half of the modes. The modes have Bose–Einstein statistics, and the structure is frozen at every temperature. Anharmonicity, the long free paths of sound waves, any electrons' heat and a film's interfaces are left out.", "known_error": "It usually reads low, and it failed its check on films. For about 55 bulk oxide glasses at room temperature, it gave a median 0.8 of the measured value, and 0.65 to 1.1 for eight in ten. About a quarter of those were measured as diffusivities, which we multiplied by our own heat capacities. For 19 oxide and nitride films the median was 0.8 too, but that range was 0.5 to 1.6, and it predicted the changes between one laboratory's films no better than assuming none. In–Zn and In–Ga–Zn oxides read 0.45 to 0.75, and no oxide of Hf or Zr could be checked. Other temperatures are nearly unchecked, and the cold values can be much lower still, as Si₃N₄'s was at 100 K.", "at_300_k_w_per_m_k": 1.12, "along_x_y_and_z_at_300_k_w_per_m_k": [1.21, 1.11, 1.05], "by_temperature_w_per_m_k": {"100 K": 0.449, "150 K": 0.696, "200 K": 0.882, "250 K": 1.02, "300 K": 1.12, "400 K": 1.26, "500 K": 1.34, "600 K": 1.39}}, "dielectric_response": {"method": "Perturbation theory in r²SCAN+rVV10 by our DFT code, on a shifted 2×2×2 mesh, with the ions' part from the harmonic modes at Γ. One soft mode can dominate that part in a cell.", "known_error": "These weren't themselves checked against measurements. In 356 oxide cells both constants were a median 2% above those of a method in VASP, whose static constant erred by about 25% against measured oxides. That one was 1.6 to 1.8 times too high for five of nine films with much La or Zr, and only 0.4 to 0.6 of the four highest measured constants, those of Nb₂O₅, SrTa₂O₆, LaLuO₃ and a bismuth borate.", "electronic_dielectric_constant": 2.74, "static_dielectric_constant": 6.97, "mean_born_charges_e": {"Al": 2.74, "N": -2.09, "O": -1.77, "Si": 3.07}}, "run_times": ["r²SCAN+rVV10 relaxation, perturbation theory with a field and Allen–Feldman sums in our DFT code (103 atoms): 391 s on 16 vCPUs (AMD EPYC)."]}